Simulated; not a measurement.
{"formula": "BaRh2GaSn", "space_group": "I4mm", "property": "optical response and colour of a metal", "method": {"name": "r²SCAN", "program": "dft", "known_error": "In our tests on 21 metals, its reflectance near 633 nm missed the measured one by 4 percentage points in the median, but by 19 to 28 in copper, TiN and AuAl₂, and in an earlier test by 38 in VN."}, "notes": ["The spectrum is that of independent particles, without local fields or spin–orbit coupling. The free electrons' damping isn't calculated, but taken as 0.1 eV. The transitions between bands are smeared by 0.1 eV, and their lifetimes, which would smooth peaks and dips, are left out.", "A reflectance is a flat surface's at normal incidence, and the colour is that of its mirror reflection in daylight. They and ε are means over polarisations. The film is free-standing and has that mean ε, and the sunlight is AM1.5G. The sphere is far smaller than the wavelength, and a value for a range is a mean over photon energy.", "The lowest plasmon is taken as the first energy at which ε₁ rises through zero with an ε₂ under 2, or under 5 if that zero is sharp. The strongest peak of energy loss can lie far higher. Over 8 eV ε₁ often grazes zero, so the plasmon can be many eV wide, and another zero could have counted. Its energy hasn't been tested against measurement."], "structure": {"cell": {"a": 4.439, "c": 11.519}, "sites": [["Ba", "2a", 0, 0, 0], ["Rh", "4b", 0, 0.5, 0.2362], ["Ga", "2a", 0, 0, 0.643], ["Sn", "2a", 0, 0, 0.353]], "relaxed_in": "r²SCAN", "starting_structure": "a calculated one from the Open Quantum Materials Database"}, "values": {"unscreened_plasma_energy_of_free_electrons_eV": 3.58, "least_unscreened_plasma_energy_over_polarisations_eV": 2.92, "polarisation_of_plasmon_and_onset": "along c", "lowest_plasmon_eV": 11.73, "interband_onset_eV": null, "reflectance_percent": {"450 nm": 48, "550 nm": 50, "633 nm": 48, "650 nm": 49}, "permittivity_at_633_nm": {"ε1": 0.6, "ε2": 16}, "interband_ε2": {"0.5 eV": 29, "0.75 eV": 22, "1 eV": 22, "1.25 eV": 27, "1.5 eV": 22, "2 eV": 16, "3 eV": 8.8, "5 eV": 4.8}, "colour_CIELAB": {"L*": 76, "a*": -1, "b*": 2, "C*": 2}, "sunlight_absorbed_by_an_opaque_piece_percent": 46, "daylight_through_a_10_nm_film_percent": 29, "width_of_hyperbolic_range_eV": 0.0, "absorption_of_a_small_sphere_in_water_um2_per_um3": {"400 to 700 nm": 20, "700 to 1350 nm": 7.0}, "mean_interband_ε2_from_800_to_2500_nm": 24}, "ground_state": {"method": "r²SCAN", "program": "dft", "energy_above_hull_meV_per_atom": 21, "magnetic_order": "none"}, "notes_on_the_results": {"notes": ["The free electrons' plasma energy is 3.58 eV (2.9 across c and 4.6 along c). The plasmon is given for light polarised along c, where the crystal conducts best. That polarisation's ε₁ first rises through zero at 2.12 eV, but with an ε₂ of 6.4 that is too damped to count as a plasmon. The lowest zero that is sharp, or has little loss, is the plasmon at 11.73 eV.", "Up to 8 eV, the mean ε₂ of the transitions between bands has local peaks of 27 at 1.3 eV and 5.6 at 7.2 eV. For light polarised along c, the ε₂ of the transitions between bands is already over 1 at 0.3 eV, the lowest energy that is looked at, so no onset is given. A clear window, in which it stays under 1 just above the plasmon, is looked for only where the plasmon lies under 5 eV.", "At 633 nm, by axis, ε is 1.4 + 19i across c and −0.92 + 8.4i along c. Depending on the polarisation, it reflects 52% across c and 42% along c, a contrast of 10 points.", "The absorption of a small sphere of it in water has no strong, clear peak between 0.5 and 5 eV, but rises to 60 μm² per μm³ by 5 eV. The sphere's plasmon needs ε₁ near −3.5 and a small ε₂.", "From 2.13 eV to 4.44 eV, ε₁ is negative for one polarisation and positive for another, and that is the widest of several such stretches. But to count as hyperbolic it has to be larger in size than ε₂ in both, and no such range is 0.05 eV wide. Within that stretch it comes nearest at 3.48 eV, where ε is −3.2 + 6.4i across c and 3.9 + 5.4i along c."]}, "run_times": {"this_property": ["r²SCAN single point with independent-particle optics (5 atoms, 512 k-points, 85 bands, k·p interpolation between the k-points): 63 s on 4 vCPUs (AMD EPYC)."]}}